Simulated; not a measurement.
{"formula": "YPdZn4", "space_group": "F-43m", "property": "optical response and colour of a metal", "method": {"name": "r²SCAN", "program": "dft", "known_error": "In our tests on 21 metals, its reflectance near 633 nm missed the measured one by 4 percentage points in the median, but by 19 to 28 in copper, TiN and AuAl₂, and in an earlier test by 38 in VN."}, "notes": ["The spectrum is that of independent particles, without local fields or spin–orbit coupling. The free electrons' damping isn't calculated, but taken as 0.1 eV. The transitions between bands are smeared by 0.1 eV, and their lifetimes, which would smooth peaks and dips, are left out.", "A reflectance is a flat surface's at normal incidence, and the colour is that of its mirror reflection in daylight. They and ε are means over polarisations. The film is free-standing and has that mean ε, and the sunlight is AM1.5G. The sphere is far smaller than the wavelength, and a value for a range is a mean over photon energy. The dip is the lowest clear local minimum from 390 to 750 nm, and its place is only rough.", "The lowest plasmon is taken as the first energy at which ε₁ rises through zero with an ε₂ under 2, or under 5 if that zero is sharp. The strongest peak of energy loss can lie far higher. Over 8 eV ε₁ often grazes zero, so the plasmon can be many eV wide, and another zero could have counted. Its energy hasn't been tested against measurement."], "values": {"unscreened_plasma_energy_of_free_electrons_eV": 3.73, "lowest_plasmon_eV": 12.61, "interband_onset_eV": null, "reflectance_percent": {"450 nm": 46, "550 nm": 69, "633 nm": 68, "650 nm": 66}, "permittivity_at_633_nm": {"ε1": -6.1, "ε2": 44}, "dip_in_reflectance": {"wavelength_nm": 400, "reflectance_percent": 39}, "interband_ε2": {"0.5 eV": 48, "0.75 eV": 15, "1 eV": 20, "1.25 eV": 28, "1.5 eV": 30, "2 eV": 40, "3 eV": 10, "5 eV": 7.1}, "plasmonic_quality_−ε1/ε2_at_633_nm": 0.14, "colour_CIELAB": {"L*": 86, "a*": -7, "b*": 18, "C*": 20}, "sunlight_absorbed_by_an_opaque_piece_percent": 42, "daylight_through_a_10_nm_film_percent": 17, "absorption_of_a_small_sphere_in_water_um2_per_um3": {"400 to 700 nm": 16, "700 to 1350 nm": 3.4}, "mean_interband_ε2_from_800_to_2500_nm": 24}, "structure": {"cell": {"a": 7.292}, "sites": [["Y", "4a", 0, 0, 0], ["Pd", "4c", 0.25, 0.25, 0.25], ["Zn", "16e", 0.6239, 0.6239, 0.6239]], "relaxed_in": "r²SCAN", "starting_structure": "a calculated one from the Alexandria database"}, "ground_state": {"method": "r²SCAN", "program": "dft", "energy_above_hull_meV_per_atom": 92, "magnetic_order": "none"}, "notes_on_the_results": {"notes": ["The mean ε₁ first rises through zero at 0.77 eV, but with an ε₂ of 18 that is too damped to count as a plasmon. The lowest zero that is sharp, or has little loss, is the plasmon at 12.61 eV.", "Up to 8 eV, the mean ε₂ of the transitions between bands has local peaks of 47 at 1.9 eV and 19 at 3.8 eV. It is already over 1 at 0.3 eV, the lowest energy that is looked at, so no onset is given. A clear window, in which it stays under 1 just above the plasmon, is looked for only where the plasmon lies under 5 eV.", "Between 0.5 and 5 eV, a small sphere of it in water absorbs with its most prominent peak at 2.63 eV, where its cross-section for each volume is 27 μm² per μm³ and ε is −3.3 + 11i. By 5 eV that cross-section has risen further, to 57. The sphere's plasmon needs ε₁ near −3.5 and a small ε₂."]}, "run_times": {"this_property": ["r²SCAN single point with independent-particle optics (6 atoms, 9×9×9 k-mesh, 80 bands, k·p interpolation between the k-points): 40 s on 4 vCPUs (Intel Xeon)."]}}